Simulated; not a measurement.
{"formula": "Hf2TaCo", "space_group": "P4/mmm", "property": "relaxed structure and formation energy", "method": {"name": "r²SCAN", "program": "dft", "known_error": "On magnetic metals in our tests, it missed measured formation enthalpies by 0.08 eV per atom and volumes by 2% on average. Its competing phases and elements may have used any of our builds. Put on one zero, their energies agreed within 0.13 meV per atom in nine of ten, but about one magnetic run in fifty ended in another state."}, "notes": ["A learned potential took the relaxation's first steps, and DFT finished it. No distortion of lower symmetry was looked for, except any that an order of spins or orbitals brings, so the crystal may be unstable against one.", "The values with spin–orbit coupling rest on a further run, with no atom moved and the spins started along c. All the others leave it out.", "The hull is built from a list of measured and predicted phases of these elements, in the same method. Most of those were relaxed by a learned potential and then loosely by DFT, which in a few left the potential's cell as it was.", "In our tests the cohesive energies of 22 transition metals missed by 0.4 eV per atom on average, and a compound carries its elements' errors in proportion.", "The states at the Fermi level are averaged over about 0.1 eV.", "The formation energy is relative to hcp Hf, bcc Ta and ferromagnetic fcc Co (lower in r²SCAN than its usual form).", "Our list of phases has no other structure of this formula, so none was compared.", "r²SCAN puts the magnetic metals Cr, Fe and Co too low in energy beside many of their compounds, so one that has been made can seem unstable, most of all where that element is among its competing phases. In our tests, the formation energies of CoSb, Co₂P, Zr₂Co, HfCo₂, FeGe, FeSi and Cr₃Si lay about 0.1 to 0.2 eV per atom above measured ones, but those of Pt's alloys with Cr or Fe (CrPt₃, FePt, FePt₃ and Fe₃Pt) lay about as far below.", "r²SCAN can give a metal moments that are too large, or that the real one lacks, and can choose the wrong order."], "structure": {"cell": {"a": 3.132, "c": 7.327}, "sites": [["Hf", "2g", 0, 0, 0.2794], ["Ta", "1c", 0.5, 0.5, 0], ["Co", "1d", 0.5, 0.5, 0.5]], "relaxed_in": "r²SCAN", "before_relaxation": {"source": "a calculated one from the Alexandria database", "space_group": "P4/mmm", "cell": {"a": 3.178, "c": 7.064}, "sites": [["Hf", "2g", 0, 0, 0.2787], ["Ta", "1c", 0.5, 0.5, 0], ["Co", "1d", 0.5, 0.5, 0.5]]}}, "values": {"formation_energy_eV_per_atom": -0.129, "energy_above_hull_meV_per_atom": 80, "cohesive_energy_eV_per_atom": 6.48, "band_gap_eV": 0.0, "states_at_fermi_level_per_eV_per_atom": 0.78, "unenhanced_sommerfeld_coefficient_mJ_per_K2_per_mol_of_atoms": 1.84, "density_g_per_cm3": 13.79, "volume_Å3_per_atom": 17.97, "magnetic_order": "ferromagnetic", "kind_of_order_is_decided_in_this_method": true, "net_moment_μB_per_formula_unit": 0.92, "formation_energy_with_spin_orbit_eV_per_atom": -0.138, "band_gap_with_spin_orbit_eV": 0.0, "states_at_fermi_level_with_spin_orbit_per_eV_per_atom": 0.78, "dimensions_of_bonding": 3, "is_polar": false, "nearest_neighbours_Å": {"Hf–Co": 2.74, "Hf–Ta": 3.02}, "neighbours": {"Hf": "4 Co at 2.74 Å, 4 Ta at 3.02 Å and 5 Hf (4 at 3.13 and 1 at 3.23 Å)", "Ta": "8 Hf at 3.02 Å and 4 Ta at 3.13 Å [cuboctahedron]", "Co": "8 Hf at 2.74 Å and 4 Co at 3.13 Å"}, "shortest_distances_of_other_pairs_Å": {"Ta–Co": 3.66}, "lowest_mixture_of_other_formulas": [{"formula": "HfCo", "space_group": "Pm-3m", "share_of_atoms": 0.5, "formation_energy_eV_per_atom": -0.412, "structure_is_from": "the Materials Project"}, {"formula": "Ta", "space_group": "P-42_1m", "share_of_atoms": 0.25, "formation_energy_eV_per_atom": -0.01, "lies_below_the_elements_reference": true, "structure_is_from": "the Materials Project"}, {"formula": "Hf", "share_of_atoms": 0.25}], "energy_above_that_mixture_meV_per_atom": 80}, "run_times": {"relaxation_and_ground_state": ["The learned potential PET-OMat, first guess at the structure, which DFT may not use (4 atoms): 12 s on 4 vCPUs (AMD EPYC).", "r²SCAN single point, 10 runs: from 8 s (4 atoms, 432 k-points, light settings) to 33 s (8 atoms, 216 k-points, spin-polarised, light settings) on 4 vCPUs (AMD EPYC), summing to 2.5 min.", "r²SCAN single point, 3 runs (spin-polarised): from 21 s (16 atoms, 108 k-points, light settings) to 28 s (8 atoms, 1,452 k-points) on 16 vCPUs (AMD EPYC), summing to 71 s.", "r²SCAN relaxation (4 atoms, 576 k-points, spin-polarised, 6 steps): 23 s on 4 vCPUs (AMD EPYC).", "r²SCAN relaxation, 2 runs (spin-polarised, 6 steps): 24 s (8 atoms, 288 k-points) and 38 s (4 atoms, 2,904 k-points) on 16 vCPUs (AMD EPYC).", "r²SCAN single point with band energies (4 atoms, 2,904 k-points, bands at 270 k-points, spin-polarised): 11 s on 16 vCPUs (AMD EPYC).", "r²SCAN single point with density of states (4 atoms, 2,000 k-points, spin-polarised): 22 s on 4 vCPUs (AMD EPYC).", "r²SCAN+SOC single point with density of states (4 atoms, 2,000 k-points): 31 s on 16 vCPUs (AMD EPYC).", "Together these used 60 vCPU-minutes."]}}